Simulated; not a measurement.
{"formula": "PdAsSe3", "space_group": "P2_1/m", "property": "Bader charges", "method": {"name": "r²SCAN+rVV10, with Bader's analysis of the density", "program": "our DFT code", "known_error": "In our tests on over 100 crystals, our DFT code's and VASP's mean charges of an element differed by 0.01 e in the median, and by about 0.3 e at most, in perchlorates, where our DFT code's match a calculation with all the electrons."}, "notes": ["A Bader charge is not an oxidation state: in a salt it's usually smaller, and in an alloy it also counts how the atoms share the space.", "Our own script averages the atoms' charges, and gives any maximum of the density on a bond between two like atoms of a non-metal or metalloid to those atoms.", "Electrons between the atoms, as in an electride, count as an atom's unless the density has a maximum there."], "structure": {"cell": {"a": 6.365, "b": 3.724, "c": 9.075, "beta": 90.53}, "sites": [["Pd", "2e", 0.0835, 0.25, 0.3217], ["As", "2e", 0.411, 0.25, 0.6976], ["Se", "2e", 0.0867, 0.25, 0.8344], ["Se", "2e", 0.4041, 0.25, 0.158], ["Se", "2e", 0.7816, 0.25, 0.501]], "relaxed_in": "r²SCAN+rVV10", "starting_structure": "a calculated one from the Alexandria database"}, "values": {"mean_charges_e": {"Pd": 0.27, "As": 0.53, "Se": -0.27}, "mean_basin_volumes_Å3": {"Pd": 16.1, "As": 17.6, "Se": 24.6}}, "ground_state": {"method": "r²SCAN+rVV10", "program": "our DFT code", "energy_above_hull_meV_per_atom": 70, "magnetic_order": "none"}, "run_times": {"this_property": ["Our DFT code, r²SCAN+rVV10 single point with Bader charges (10 atoms, 440 k-points): 25 s on 16 vCPUs (Intel Xeon)."]}}